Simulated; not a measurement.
{"formula": "TaMoMn4", "space_group": "F-43m", "property": "magnetic ordering temperature, exchange couplings and magnons", "method": {"name": "r²SCAN linear response, with a classical Monte Carlo", "program": "The DFT code and UppASD 6.0.2"}, "notes": ["The spins are turned slightly, with all the electrons free to relax, and the energy is mapped on E = −Σ J e·e over pairs of unit vectors, so a positive J favours parallel spins.", "The model leaves out anisotropy, which can hold a collinear order against a small gain.", "The Curie–Weiss temperature is much rougher than an ordering temperature, and can have the wrong sign where couplings compete.", "A coupling's neighbours are the number of such pairs that an atom of its first site has, on average.", "The values leave out spin–orbit coupling.", "The remaining notes are on the crystal's structure and ground state.", "r²SCAN can give a metal moments that are too large, or that the real one lacks, and can choose the wrong order."], "caution": "Some of these results are doubtful; see the notes after them.", "structure": {"cell": {"a": 6.964}, "sites": [["Ta", "4a", 0, 0, 0], ["Mo", "4c", 0.25, 0.25, 0.25], ["Mn", "16e", 0.6251, 0.6251, 0.6251]], "relaxed_in": "r²SCAN", "starting_structure": "a calculated one from the Alexandria database"}, "values": {"neel_temperature_K": null, "mean_field_temperature_K": null, "curie_weiss_temperature_K": -2120, "model_keeps_the_order": false, "magnon_bandwidth_meV": null, "mean_spins_with_what_they_induce_μB": {"Mn": 2.73}, "chief_couplings": [{"pair": "Mn–Mn", "distance_Å": 2.46, "neighbours": 6, "spins": "67% opposed", "J_meV": {"from": -88.9, "to": -10.8}}, {"pair": "Mn–Mn", "distance_Å": 4.26, "neighbours": 12, "spins": "33% opposed", "J_meV": {"from": -26.4, "to": -0.6}}, {"pair": "Mn–Mn", "distance_Å": 4.92, "neighbours": 12, "spins": "67% opposed", "J_meV": {"from": -21.7, "to": 9.6}}, {"pair": "Mn–Mn", "distance_Å": 5.51, "neighbours": 12, "spins": "67% opposed", "J_meV": {"from": -14.9, "to": -3.5}}, {"pair": "Mn–Mn", "distance_Å": 6.51, "neighbours": 24, "spins": "33% opposed", "J_meV": {"from": -4.8, "to": 3.9}}, {"pair": "Mn–Mn", "distance_Å": 6.96, "neighbours": 2, "spins": "parallel", "J_meV": 5.0}, {"pair": "Mn–Mn", "distance_Å": 6.96, "neighbours": 2, "spins": "parallel", "J_meV": -4.9}, {"pair": "Mn–Mn", "distance_Å": 6.96, "neighbours": 2, "spins": "parallel", "J_meV": -1.0}]}, "ground_state": {"method": "r²SCAN", "program": "dft", "energy_above_hull_meV_per_atom": 110, "magnetic_order": "antiferromagnetic"}, "notes_on_the_results": {"notes": ["The state that began with all its spins parallel has moments of quite other sizes, and lies 110 meV per spin above this order in r²SCAN, which is far less than in the model. So its spins don't follow the model, and none of these values can be relied on.", "In this calculation it is a metal.", "All of one atom's couplings add up to: Mn +53.3 meV. In such a sum each counts as positive where it favours this order. The model fades them out between 12 and 24 Å, and each sum is of the faded ones, though the chief couplings are given whole. Pairs that the crystal's symmetry relates have different couplings in this order, which no Heisenberg model on a rigid lattice would give. One cause may be that the order strains the cell, so that the pairs' lengths differ from those listed by up to 0.12 Å. The couplings are therefore averaged, and then add up to: Mn +106 meV. In the model, parallel spins lie 328 meV per spin above this order, with the structure held.", "Cooled in UppASD, the model ends in a spiral or canted state, 0.49 meV per spin below this order. That gain is 0.9% of the cooled state's energy. In that state the Mn–Mn pairs at 4.92 Å that are opposed in this order have a mean cosine of 0.00, and the Mn–Mn pairs at 5.51 Å that are opposed in this order have a mean cosine of +0.50. That is for the averaged couplings. With those that were calculated, a small turn lowers this order's energy markedly, so a canted state or another order may lie lower.", "In a classical Monte Carlo (UppASD) the cooled state orders at 153 K, against 415 K in mean field. Since that state isn't the collinear order that was calculated, neither of its temperatures is given as a value. Couplings from small turns may not hold so far from the calculated order, so they suggest only that turning some spins would lower it.", "The response is on a k-mesh of 500 points, with a smearing of 0.1 eV.", "A metal's distant couplings converge slowly. In our test on 142 metals of up to 16 atoms, by the force theorem, a k-mesh 1.5 times as fine, with the couplings faded out by 36 Å, changed the mean-field temperature by a median 1%. It changed those stiffnesses and magnon speeds that we would give as values by a median 3%, and one in ten by over 14%, and it reversed the order's stability against small turns in 9 of the metals.", "The remaining notes are on the crystal's structure and ground state.", "In its magnetic order, a distortion strains the crystal by up to 0.3% and shifts atoms by up to 0.06 Å, which is averaged out in the structure that is given."]}, "run_times": {"this_property": ["r²SCAN single point (12 atoms, 96 k-points, spin-polarised, light settings): 22 s on 4 vCPUs (AMD EPYC).", "r²SCAN single point with exchange couplings (12 atoms, 500 k-points, spin-polarised): 46 min on 60 vCPUs (Intel Xeon).", "UppASD, classical Heisenberg Monte Carlo temperature scan with the model's ground state (8 spins and 10,864 couplings per cell, supercells of some thousands of spins): 13 min on 4 vCPUs (AMD EPYC).", "Together these used 47 vCPU-hours."]}}